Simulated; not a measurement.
{"formula": "Fe2Rh3Si", "space_group": "Cmmm", "property": "plasma frequency and Fermi velocity", "method": {"name": "r²SCAN", "program": "The DFT code and BoltzTraP2 26.3.1", "known_error": "In our tests on 28 metals, its plasma frequencies missed the measured ones by 13% in the median and were mostly too high, most of all in the magnets Fe and FeSn, at 1.7 and 2.6 times the measured."}, "notes": ["BoltzTraP2 interpolated the bands from 605 irreducible k-points. The sums over the Fermi surface are at 300 K, without spin–orbit coupling. The plasma frequency is Drude's, unscreened. All electrons are taken to have one mean free path λ, which isn't calculated. Correlations that make electrons heavier are left out.", "These are the figures of the magnetic order that is given, and can change much with that order.", "The remaining notes are on the crystal's structure and ground state.", "r²SCAN puts the magnetic metals Cr, Fe and Co too low in energy beside many of their compounds, so one that has been made can seem unstable, most of all where that element is among its competing phases.", "r²SCAN can give a metal moments that are too large, or that the real one lacks, and can choose the wrong order."], "structure": {"cell": {"a": 4.037, "b": 12.145, "c": 6.406}, "sites": [["Fe", "2a", 0, 0, 0], ["Fe", "2d", 0, 0, 0.5], ["Fe", "4i", 0, 0.3329, 0], ["Rh", "4l", 0, 0.5, 0.2635], ["Rh", "8n", 0, 0.1698, 0.2728], ["Si", "4j", 0, 0.3381, 0.5]], "relaxed_in": "r²SCAN", "starting_structure": "a calculated one from the Alexandria database"}, "values": {"plasma_frequency_eV": 4.22, "rms_fermi_velocity_1e5_m_per_s": 4.34, "resistivity_times_mean_free_path_1e-16_ohm_m2": 14.9, "lowest_plasma_frequency_eV": 3.53, "highest_plasma_frequency_eV": 4.88, "resistivity_times_mean_free_path_along_best_axis_1e-16_ohm_m2": 11.5, "resistivity_times_mean_free_path_along_worst_axis_1e-16_ohm_m2": 21.3, "spin_polarisation_of_current_percent": 54}, "ground_state": {"method": "r²SCAN", "program": "dft", "energy_above_hull_meV_per_atom": 35, "magnetic_order": "ferromagnetic"}, "notes_on_the_results": {"notes": ["The plasma frequency is 4.88 eV along c, 4.13 along a and 3.53 along b, with a root mean square of 4.22.", "The resistivity times λ is 11.5 × 10⁻¹⁶ Ω m² along c, 14.9 along a and 21.3 along b, with a harmonic mean of 14.9.", "The mean plasma frequency is 3.70 eV for the majority spin and 2.03 eV for the minority spin, which add in squares. In these sums the two spins have 0.12 and 0.35 states per eV and atom, with root-mean-square velocities of 7.57 and 2.42 × 10⁵ m/s. With one relaxation time, the current's spin polarisation is 54%, in favour of the majority spin."]}, "run_times": {"this_property": ["r²SCAN single point with band energies, 6 runs (12 atoms, 540 k-points, spin-polarised): from 28 s (bands at 99 k-points) to 61 s (bands at 320 k-points) on 16 vCPUs (Intel Xeon), summing to 4.3 min.", "BoltzTraP2, band interpolation and Boltzmann transport, 3 runs (12 atoms, 17 bands): from 15 s (99 irreducible k-points) to 20 s (605 irreducible k-points) on 4 vCPUs (Intel Xeon), summing to 53 s.", "Together these used 73 vCPU-minutes."]}}